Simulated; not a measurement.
{"formula": "La2Bi2TeSe", "space_group": "P4mm", "property": "Bader charges", "method": {"name": "r²SCAN+rVV10, with Bader's analysis of the density", "program": "our DFT code", "known_error": "In our tests on over 100 crystals, our DFT code's and VASP's mean charges of an element differed by 0.01 e in the median, and by about 0.3 e at most, in perchlorates, where our DFT code's match a calculation with all the electrons."}, "notes": ["Sites are numbered by element in the order of the structure's list, and are given only where an element's atoms differ by 0.05 e or more.", "A Bader charge is not an oxidation state: in a salt it's usually smaller, and in an alloy it also counts how the atoms share the space.", "Our own script averages the atoms' charges, and gives any maximum of the density on a bond between two like atoms of a non-metal or metalloid to those atoms.", "Electrons between the atoms, as in an electride, count as an atom's unless the density has a maximum there.", "The values leave out spin–orbit coupling."], "values": {"mean_charges_e": {"La": 1.68, "Bi": -0.46, "Te": -1.17, "Se": -1.28}, "charges_of_unlike_sites_e": {"La1": 1.72, "La2": 1.64}, "mean_basin_volumes_Å3": {"La": 23.0, "Bi": 33.4, "Te": 38.6, "Se": 34.8}}, "structure": {"cell": {"a": 4.421, "c": 9.525}, "sites": [["La", "1a", 0, 0, 0], ["La", "1b", 0.5, 0.5, 0.4109], ["Bi", "2c", 0.5, 0, 0.706], ["Te", "1a", 0, 0, 0.3351], ["Se", "1b", 0.5, 0.5, 0.0753]], "relaxed_in": "r²SCAN+rVV10", "starting_structure": "a calculated one from the Open Quantum Materials Database"}, "ground_state": {"method": "r²SCAN+rVV10", "program": "our DFT code", "energy_above_hull_meV_per_atom": 35, "magnetic_order": "none"}, "run_times": {"this_property": ["Our DFT code, r²SCAN+rVV10 single point with Bader charges (6 atoms, 196 k-points): 13 s on 4 vCPUs (AMD EPYC)."]}}